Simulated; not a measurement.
{"formula": "GeSe", "space_group": "P6_3mc", "property": "spin–orbit splittings at the band edges", "method": {"name": "r²SCAN with spin–orbit coupling", "program": "dft", "known_error": "In our tests on 11 semiconductors with no atom heavier than tellurium, r²SCAN's split-off energies were typically 5% under the measured ones (in Carrier and Wei, arXiv:cond-mat/0403409), while its gaps are usually too narrow, and its spin splittings have had only one test against measurement (Sakano et al., arXiv:1205.3005)."}, "notes": ["The bands, and so the gap, were made self-consistent with spin–orbit coupling, with no atom moved.", "Coordinates of k are in the reciprocal axes of the conventional cell."], "caution": "Some of these results are doubtful; see the notes after them.", "structure": {"cell": {"a": 3.753, "c": 15.551}, "sites": [["Ge", "2a", 0, 0, 0], ["Ge", "2b", "1/3", "2/3", 0.1247], ["Se", "2b", "1/3", "2/3", 0.414], ["Se", "2b", "1/3", "2/3", 0.7108]], "relaxed_in": "r²SCAN+rVV10", "starting_structure": "a calculated one from the Open Quantum Materials Database"}, "values": {"r²SCAN_gap_without_the_coupling_eV": 0.11, "r²SCAN_gap_with_the_coupling_eV": 0.1, "valence_top_at": "near k = (0.03, 0, 0)", "conduction_bottom_at": "near k = (0.44, 0, 0)", "valence_spin_splitting_meV": 10, "valence_spin_splitting_coefficient_α_eV_Å": 0.12, "conduction_spin_splitting_meV": 3}, "measured": ["Measured on GeSe (P63mc): optical gap 0.5 eV (nanostructure, doped, 295 K, synchrotron FTIR absorbance)."], "ground_state": {"method": "r²SCAN+rVV10", "program": "dft", "energy_above_hull_meV_per_atom": 0, "magnetic_order": "none"}, "notes_on_the_results": {"notes": ["r²SCAN's gap with the coupling, 0.10 eV, is well under HSE06's with spin–orbit coupling, 0.20, which can make the spin splittings many times too large.", "Without the coupling, neither edge is a threefold level that lies clear of the other bands, so no split-off energy is given.", "Spins at the valence edge: the band's two branches lie 10 meV apart. The edge lies 0.054 Å⁻¹ from Γ, where time reversal makes them meet, and 5.5 meV higher than the band there. Near Γ they part by 2αk, with a linear coefficient α of 0.12 eV Å across [0 0 1] and next to nothing along it. The spins circle round the point at right angles to k, in Rashba's pattern. Their component along any one axis makes up at most 50% of their squared length, with each direction of k weighted by its splitting squared. By the same measure, Rashba's pattern makes up 100%.", "Spins at the conduction edge: the band's two branches lie 3.5 meV apart. The edge lies 0.107 Å⁻¹ from M, where time reversal makes them meet, and 22 meV lower than the band there. That is more than the splitting, so the edge has been moved by something else, and no linear coefficient describes it.", "The remaining notes are on the crystal's structure and ground state.", "In r²SCAN+rVV10, a gap as narrow as this crystal's is often half the real one, or less."]}, "run_times": {"this_property": ["r²SCAN single point, 2 runs (8 atoms): 5 s (72 k-points) and 11 s (300 k-points) on 4 vCPUs.", "r²SCAN single point with band energies, 3 runs (8 atoms, 128 k-points): from 6 s (bands at 13 k-points) to 20 s (bands at 78 k-points) on 4 vCPUs (AMD EPYC), summing to 37 s.", "r²SCAN+SOC single point with band energies (8 atoms, 98 k-points, with a search for the band edges over many further k-points): 19 s on 16 vCPUs (AMD EPYC).", "Together these used 8.6 vCPU-minutes."]}}